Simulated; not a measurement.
{"material": "amorphous Si₅₆Al₂₂B₂₂ oxynitride with 22% N", "nominal_atomic_percent": {"Al": 8.45, "B": 8.45, "N": 13.55, "O": 48.04, "Si": 21.51}, "how_its_cells_were_made": "The learned potential PET-MAD-S 1.6 cooled 6 melts of about 101 atoms (starting temperature 4100 to 4400 K) at 110 to 120 K/ps, with its pressure corrected to DFT's, to 45% of their starting temperature, and then to 300 K in a few ps. VASP, in r²SCAN+rVV10 without spin, then relaxed each glass's atoms and volume at 0 K. Springs kept the hot anions from pairing. So fast a quench leaves more disorder than a real glass has, and the composition may really crystallise or unmix.", "cell": "Number 6 of 6. One cell's values scatter about the glass's.", "atoms_in_the_cell": {"Al": 9, "B": 9, "N": 14, "O": 50, "Si": 22}, "structure": {"method": "A learned potential's quench, last relaxed in r²SCAN+rVV10 by our DFT code.", "cubic_cell_side_angstrom": 10.771, "positions_angstrom": {"Al": [[8.15, 4.52, 1.56], [5.72, 5.31, 2.67], [5.14, 2.42, 1.42], [9.03, 2.16, 10.06], [0.97, 7.81, 10.64], [10.48, 1.13, 7.14], [2.87, 4.27, 2.6], [7.51, 3.04, 7.26], [9.86, 10.06, 9.13]], "B": [[9.74, 6.45, 0.92], [5.24, 10.64, 5.59], [5.9, 10.19, 8.05], [7.21, 10.49, 4.24], [6.28, 6.5, 0.17], [8.1, 4.48, 4.25], [6.2, 3.21, 9.54], [2.94, 4.89, 10.37], [8.7, 8.98, 3.13]], "N": [[10.58, 1.24, 5.15], [8.6, 5.72, 4.84], [8.47, 0.54, 0.16], [9.16, 6.12, 10.28], [7.43, 9.74, 3.03], [2.53, 9.89, 7.47], [10.03, 9.52, 3.57], [9.52, 5.59, 2.04], [10.35, 3.6, 10.38], [3.35, 5.98, 9.45], [6.3, 1.08, 1.9], [2.67, 8.13, 0.49], [8.56, 8.87, 9.6], [2.01, 4.94, 7.11]], "O": [[6.73, 5.58, 1.1], [5.9, 0.04, 4.44], [8.43, 6.89, 7.64], [5.82, 3.22, 0.03], [2.25, 3.79, 10.13], [6.19, 2.11, 6.63], [4.82, 9.68, 8.74], [8.26, 2.87, 1.06], [1.54, 7.53, 7.61], [2.05, 8.39, 3.02], [5.11, 6.54, 3.69], [8.51, 7.66, 3.01], [2.83, 0.07, 9.99], [10.58, 9.95, 7.39], [5.92, 10.2, 6.69], [4.06, 1.32, 8.05], [0.1, 7.08, 4.12], [4.65, 3.9, 2.43], [0.09, 3.97, 5.55], [5.3, 3.53, 8.54], [3.57, 1.82, 1.12], [7.27, 4.68, 6.77], [7.55, 2.94, 9.11], [6.49, 7.13, 5.9], [6.74, 6.83, 9.73], [8.23, 0.1, 5.02], [2.11, 10.48, 1.68], [3.87, 0.01, 5.46], [7.2, 4.5, 3.19], [0.9, 2.4, 7.5], [1.42, 3.71, 1.86], [6.9, 10.71, 8.81], [4.01, 8.24, 5.51], [8.64, 3.25, 4.37], [9.13, 1.17, 2.79], [9.8, 1.02, 8.83], [4.51, 9.5, 2.23], [1.48, 9.2, 5.27], [10.52, 7.56, 1.02], [10.26, 4.73, 7.97], [9.08, 2.43, 6.77], [2.71, 4.64, 4.3], [5.14, 7.1, 0.63], [3.83, 3.21, 6.24], [6.42, 9.51, 0.5], [1.05, 1.59, 0.32], [3.19, 5.4, 0.92], [0.63, 9.1, 9.47], [0.86, 6.15, 9.58], [4.29, 5.78, 6.11]], "Si": [[3.18, 4.64, 5.84], [10.27, 5.05, 9.55], [1.13, 9.09, 7.86], [3.65, 6.87, 0.12], [2.99, 9.47, 5.86], [2.95, 9.12, 1.89], [5.0, 6.96, 5.26], [7.51, 10.09, 10.22], [9.62, 0.34, 4.12], [6.05, 10.12, 1.98], [7.73, 6.14, 6.33], [0.7, 8.59, 3.94], [9.48, 6.47, 3.55], [8.0, 1.31, 1.62], [2.45, 0.83, 0.58], [4.81, 2.55, 7.32], [1.02, 3.2, 0.38], [0.64, 3.92, 7.09], [8.27, 7.24, 9.25], [3.55, 10.68, 8.58], [2.05, 6.14, 8.3], [9.84, 2.74, 5.31]]}}, "density": {"method": "The volume that VASP's r²SCAN+rVV10 gave after the learned potential's quench.", "known_error": "It was 4% from the measured density (root mean square) in 45 oxide glasses and dense films.", "g_per_cm3": 2.6}, "thermal_conductivity": {"method": "Calculated by the harmonic theory of Allen and Feldman, in r²SCAN+rVV10 without spin, by our plane-wave PAW DFT code. That relaxed the cell's atoms again at its volume, to 0.003 eV/Å, and found its force constants by perturbation theory, at 500 eV and Γ. They were interpolated to 4×4×4 wavevectors, with the long-ranged forces of the Born charges. A mode's diffusivity sums its couplings to the others by the heat flux, and we gave that sum's delta function a Gaussian's standard deviation of 1.6 meV, which is four spacings of the lower half of the modes. The modes have Bose–Einstein statistics, and the structure is frozen at every temperature. Anharmonicity, the long free paths of sound waves, any electrons' heat and a film's interfaces are left out.", "known_error": "It usually reads low, and it failed its check on films. For about 55 bulk oxide glasses at room temperature, it gave a median 0.8 of the measured value, and 0.65 to 1.1 for eight in ten. About a quarter of those were measured as diffusivities, which we multiplied by our own heat capacities. For 19 oxide and nitride films the median was 0.8 too, but that range was 0.5 to 1.6, and it predicted the changes between one laboratory's films no better than assuming none. In–Zn and In–Ga–Zn oxides read 0.45 to 0.75, and no oxide of Hf or Zr could be checked. Other temperatures are nearly unchecked, and the cold values can be much lower still, as Si₃N₄'s was at 100 K.", "at_300_k_w_per_m_k": 0.991, "along_x_y_and_z_at_300_k_w_per_m_k": [1.02, 0.969, 0.978], "by_temperature_w_per_m_k": {"100 K": 0.431, "150 K": 0.638, "200 K": 0.791, "250 K": 0.904, "300 K": 0.991, "400 K": 1.11, "500 K": 1.18, "600 K": 1.23}}, "dielectric_response": {"method": "Perturbation theory in r²SCAN+rVV10 by our DFT code, on a shifted 2×2×2 mesh, with the ions' part from the harmonic modes at Γ. One soft mode can dominate that part in a cell.", "known_error": "These weren't themselves checked against measurements. In 356 oxide cells both constants were a median 2% above those of a method in VASP, whose static constant erred by about 25% against measured oxides. That one was 1.6 to 1.8 times too high for five of nine films with much La or Zr, and only 0.4 to 0.6 of the four highest measured constants, those of Nb₂O₅, SrTa₂O₆, LaLuO₃ and a bismuth borate.", "electronic_dielectric_constant": 2.69, "static_dielectric_constant": 5.62, "mean_born_charges_e": {"Al": 2.8, "B": 2.1, "N": -2.03, "O": -1.73, "Si": 3.22}}, "run_times": ["r²SCAN+rVV10 relaxation, perturbation theory with a field and Allen–Feldman sums in our DFT code (104 atoms): 412 s on 16 vCPUs (AMD EPYC)."]}